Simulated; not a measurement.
{"formula": "Ti4Ta2Ge3C3", "space_group": "C2/c", "property": "orbital make-up of the electronic states", "method": {"name": "r²SCAN, with Löwdin's projections of the states", "program": "our DFT code", "known_error": "In our tests on 61 crystals, our DFT code and VASP agreed within 0.05 eV on a centre and 1 point on a share nine times in ten, but another choice of orbitals often changes a share by 10 to 60% of itself, and typically moves a centre by 0.1 eV, or by 0.3 for an early metal's d and 0.7 for a metal's p."}, "notes": ["Our DFT code projects the states on free atoms' orbitals, made orthogonal by Löwdin's method, and our own script averages over energy, so counts and shares are approximate.", "A shell's centre is the mean energy of the middle 80% of its filled states, over all its element's atoms, and its marks are the means around their 10% and 90% points. Its count includes its share of the bonds, so a formally empty shell has one too.", "Energies are from the Fermi level, and states are counted down to −17 eV. A shell may have gaps between its marks, so its centre is a mean and needn't be a level. Weight in a distant band can pull a mark far out, and the centre too.", "Densities of states are of both spins, and are converged to about 5%, except beside narrow peaks and in dips. Those at the Fermi level are averaged over about 0.1 eV, so beside a steep edge they take in its tail.", "The rest of the states lies in shells that aren't named, such as most elements' outer s, or in no orbital, as between the atoms. Most metals' empty p shells aren't projected on, so their neighbours' counts and shares take in part of that weight.", "These states are calculated without spin–orbit coupling, which would split Ta 5d."], "structure": {"cell": {"a": 9.328, "b": 5.385, "c": 13.284, "beta": 103.54}, "sites": [["Ti", "8f", 0.1135, 0.0809, 0.0907], ["Ti", "8f", 0.2186, 0.0847, 0.4093], ["Ta", "8f", 0.0538, 0.4154, 0.9078], ["Ge", "4e", 0, 0.9275, 0.25], ["Ge", "8f", 0.172, 0.4112, 0.2497], ["C", "4c", 0.25, 0.25, 0], ["C", "8f", 0.0837, 0.2489, 0.5]], "relaxed_in": "r²SCAN", "starting_structure": "a calculated one from the Open Quantum Materials Database"}, "values": {"filled_shells": {"Ti 3d": {"electrons_per_atom": 2.9, "centre_eV": -2.83, "lower_mark_eV": -7.3, "upper_mark_eV": -0.5}, "Ta 5d": {"electrons_per_atom": 3.9, "centre_eV": null, "lower_mark_eV": null, "upper_mark_eV": -0.8}, "Ge 4s": {"electrons_per_atom": 1.4, "centre_eV": -9.05, "lower_mark_eV": -11.2, "upper_mark_eV": -4.9}, "Ge 4p": {"electrons_per_atom": 2.9, "centre_eV": -3.53, "lower_mark_eV": null, "upper_mark_eV": -1.5}, "C 2p": {"electrons_per_atom": 3.3, "centre_eV": -4.3, "lower_mark_eV": -5.9, "upper_mark_eV": -2.9}}, "states_at_the_fermi_level_per_eV_per_atom": 0.38, "mean_states_per_eV_per_atom_in_ranges_from_the_fermi_level": {"−1.5 to 0 eV": 0.31, "−0.3 to 0 eV": 0.37, "0 to 0.3 eV": 0.45, "0 to 1.5 eV": 0.58}, "shares_at_the_fermi_level_percent": {"Ti 3d": 56, "Ta 5d": 22, "Ge 4p": 14, "C 2p": 4, "Ge 4s": 1, "the rest": 3}, "states_at_the_fermi_level_per_eV_per_atom_of_its_element": {"Ti 3d": 0.64, "Ta 5d": 0.51, "Ge 4s": 0.02, "Ge 4p": 0.22, "C 2p": 0.055}}, "ground_state": {"method": "r²SCAN", "program": "our DFT code", "energy_above_hull_meV_per_atom": 0, "magnetic_order": "none"}, "notes_on_the_results": {"notes": ["Part of Ta 5d lies far down, among the s bands, which pull its lower mark down to −9.0 eV, and can pull its centre too, which comes out at −3.70 eV, so neither is given as a value.", "Part of Ge 4p lies far down, among the s bands, which pull its lower mark down to −7.7 eV, so that isn't given as a value.", "Within 1.5 eV of the Fermi level the density of states, per eV and atom and averaged over about 0.1 eV, is highest (0.73) at +1.20 eV. Within 1.5 eV of the Fermi level it is lowest (0.25) at −1.35 eV."]}, "run_times": {"this_property": ["Our DFT code, r²SCAN single point with density of states (24 atoms, 8×8×8 k-mesh, 14×14×14 k-mesh for the density of states): 4.1 min on 16 vCPUs (AMD EPYC)."]}}